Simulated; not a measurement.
{"formula": "Ca2NbPt4Ge3", "space_group": "P-4m2", "property": "electric field gradients and quadrupole couplings", "method": {"name": "r²SCAN", "program": "dft", "known_error": "These runs use's own PAW data, which differ from the ground state's."}, "notes": ["The gradients are for atoms at rest. Vzz is the tensor's principal value of largest size. A coupling is the size of eQVzz/h, for the isotope's tabulated quadrupole moment Q (Stone, IAEA, INDC(NDS)-0833, 2021). A site's number counts its element's sites in the structure's order.", "Spin–orbit coupling is left out, which can move the gradients at and beside Pt. In our tests it moved some heavy elements' by next to nothing, and Bi's in Bi₂Se₃ by over half."], "caution": "Some of these results are doubtful; see the notes after them.", "values": {"sites": {"Ca": {"Vzz_1e21_V_per_m2": -0.86, "asymmetry": 0.02, "isotope": "43Ca", "quadrupole_coupling_size_MHz": 0.849, "highest_NQR_line_MHz": 0.182}, "Nb": {"Vzz_1e21_V_per_m2": 0.26, "asymmetry": 0.0, "isotope": "93Nb", "quadrupole_coupling_size_MHz": 2.01, "highest_NQR_line_MHz": 0.335}, "Pt1": {"Vzz_1e21_V_per_m2": -6.77, "asymmetry": 0.0, "Vzz_axis": "along c"}, "Pt2": {"Vzz_1e21_V_per_m2": -7.16, "asymmetry": 0.0, "Vzz_axis": "along c"}, "Pt3": {"Vzz_1e21_V_per_m2": 25.4, "asymmetry": 0.14, "Vzz_axis": "at right angles to c"}, "Ge1": {"Vzz_1e21_V_per_m2": 5.77, "asymmetry": 0.0, "isotope": "73Ge", "quadrupole_coupling_size_MHz": 27.3, "highest_NQR_line_MHz": 4.56}, "Ge2": {"Vzz_1e21_V_per_m2": -6.33, "asymmetry": 0.05, "isotope": "73Ge", "quadrupole_coupling_size_MHz": 30.0, "highest_NQR_line_MHz": 5.0}}}, "structure": {"cell": {"a": 4.135, "c": 11.006}, "sites": [["Ca", "2g", 0, 0.5, 0.2632], ["Nb", "1a", 0, 0, 0], ["Pt", "1c", 0.5, 0.5, 0.5], ["Pt", "1d", 0, 0, 0.5], ["Pt", "2g", 0, 0.5, 0.8585], ["Ge", "1b", 0.5, 0.5, 0], ["Ge", "2g", 0, 0.5, 0.6368]], "relaxed_in": "r²SCAN", "starting_structure": "a calculated one from the Alexandria database"}, "ground_state": {"method": "r²SCAN", "program": "dft", "energy_above_hull_meV_per_atom": 55, "magnetic_order": "none"}, "notes_on_the_results": {"notes": ["By Löwdin's projections in the DFT code, Pt1's d orbitals hold 8.98 electrons, and dxy + dx²−y² − (dxz + dyz)/2 − dz² is −0.03, with z along the axis of Vzz; Pt2's d orbitals hold 8.98 electrons, and dxy + dx²−y² − (dxz + dyz)/2 − dz² is −0.06, with z along the axis of Vzz; Pt3's d orbitals hold 8.89 electrons, and dxy + dx²−y² − (dxz + dyz)/2 − dz² is +0.07, with z along the axis of Vzz. These counts move charge from anions to cations, so they compare only between sites with like neighbours, and to about 0.03 electron. A positive imbalance makes Vzz more positive, but uneven p orbitals, which aren't counted, often outweigh it.", "The gradient at Pt1, Pt2 and Pt3 is what is left of large parts that cancel.", "At Ca, Nb, Ge1 and Ge2, a coarser mesh of k-points may change the gradient by up to a quarter, or by 0.04 × 10²¹ V/m² where it is small.", "We haven't compared a gradient at Pt1, Pt2 and Pt3 with measurement, so the known error doesn't cover it."]}, "run_times": {"this_property": ["r²SCAN single point with electric field gradients (10 atoms, 2,000 k-points): 74 s on 4 vCPUs (Intel Xeon).", "r²SCAN single point with electric field gradients on a coarser k-mesh as a check (10 atoms, 968 k-points): 1.8 min on 4 vCPUs (Intel Xeon).", "r²SCAN single point (10 atoms, 432 k-points): 28 s on 4 vCPUs (AMD EPYC).", "Together these used 14 vCPU-minutes."]}}